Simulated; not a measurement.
{"formula": "MgHf3N4", "space_group": "Pm-3m", "property": "surface energy and work function", "of": {"face": "(2 1 0)", "terminations": ["half a plane of Hf2N2, with MgHfN2 at 1.00 Å beneath it as cut", "half a plane of Hf2N2, with MgHfN2 at 1.00 Å beneath it as cut"]}, "method": {"name": "r²SCAN on a slab", "program": "dft", "known_error": "In our r²SCAN tests, work functions were 0.2 eV too low on average and up to 0.7 (37 faces of 16 crystals), and five elements' mean surface energies within 21% of measurement; compounds' are untested."}, "notes": ["The surface stress is rough: in our test on one face of a metal, it went from 0.8 to 1.9 N/m with the mesh and the thickness.", "The cut leaves half of one plane on each side, and a face that ends in a whole plane can have very different values.", "The cut breaks 22.2 Hf–Hf (3.17 Å), 20.0 Hf–N (2.24 Å) and 6.7 Mg–N (2.24 Å) bonds per nm², for the two new faces together.", "The slab's two sides end in the same planes, but their atoms may lie differently, so its energy and stress are their means, and any pair of numbers has one for each.", "The slab is bare and stoichiometric. A learned potential (PET-OMat) chose its cut and starting positions, from which r²SCAN relaxed it, with its middle held. A reconstruction may have been missed, and no other thickness was tried.", "The values leave out spin–orbit coupling."], "caution": "Some of these results are doubtful; see the notes after them.", "values": {"mean_surface_energy_J_per_m2": 2.52, "work_function_eV": [2.45, 2.63], "mean_tensile_surface_stress_averaged_over_directions_N_per_m": 2.0, "outer_atoms_move_out_from_slab_middle_A": [{"Hf": -0.16, "N": 0.01}, {"Hf": -0.13, "N": -0.02}]}, "structure": {"cell": {"a": 4.486}, "sites": [["Mg", "1a", 0, 0, 0], ["Hf", "3c", 0, 0.5, 0.5], ["N", "1b", 0.5, 0.5, 0.5], ["N", "3d", 0.5, 0, 0]], "relaxed_in": "r²SCAN", "starting_structure": "a calculated one from the Alexandria database", "slab": {"atoms": 48, "thickness_A": 12.0, "surface_cell": {"a": 4.49, "b": 10.03, "gamma": 90.0}}}, "ground_state": {"method": "r²SCAN", "program": "dft", "energy_above_hull_meV_per_atom": 0, "magnetic_order": "none"}, "notes_on_the_results": {"notes": ["The final run, on a finer mesh than the relaxation's, leaves forces of up to 0.10 eV/Å, so the moves are rough.", "Another cut of this face gives 2.41 J/m², as the mean of its two sides."]}, "run_times": {"this_property": ["The learned potential PET-OMat, first guess at the structure, which DFT may not use (8 atoms): 11 s on 4 vCPUs (AMD EPYC).", "The learned potential PET-OMat, screening and relaxations of candidate slabs, 3 runs (at most 112 atoms): from 35 s (1 face) to 55 s (7 faces) on 16 vCPUs (AMD EPYC), summing to 2.1 min.", "r²SCAN relaxation in a fixed cell (24 atoms, 81 k-points, cell with vacuum, 5 steps): 38 s on 4 vCPUs (Intel Xeon 6975P-C).", "r²SCAN single point (24 atoms, 169 k-points, cell with vacuum): 28 s on 16 vCPUs (Intel Xeon).", "r²SCAN single point (8 atoms, 2,535 k-points): 13 s on 4 vCPUs (Intel Xeon 6975P-C).", "r²SCAN relaxation in a fixed cell, 3 runs (cell with vacuum): from 50 s (32 atoms, 54 k-points, 6 steps) to 2.4 min (48 atoms, 36 k-points, 7 steps) on 16 vCPUs (AMD EPYC), summing to 4.6 min.", "r²SCAN single point, 3 runs (cell with vacuum): from 58 s (32 atoms, 117 k-points) to 1.9 min (48 atoms, 78 k-points) on 16 vCPUs (AMD EPYC), summing to 4.4 min.", "r²SCAN single point, 2 runs (8 atoms): 46 s (2,457 k-points) and 48 s (2,574 k-points) on 4 vCPUs (AMD EPYC).", "Together these used 3.2 vCPU-hours.", "These runs were for 4 cuts of its faces together."]}}